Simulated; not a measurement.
{"formula": "Na2TlVCl6", "space_group": "P1", "property": "relaxed structure and formation energy", "method": {"name": "r²SCAN+U+rVV10 (U = 1 eV on V)", "program": "our DFT code", "known_error": "On oxides and halides with a U in our tests, it missed measured formation enthalpies by 0.03 eV per atom and volumes by 2% on average. Its competing phases and elements may have used any of our builds. Put on one zero, their energies agreed within 0.13 meV per atom in nine of ten, but about one magnetic run in fifty ended in another state."}, "notes": ["A learned potential took the relaxation's first steps, and DFT finished it. No distortion of lower symmetry was looked for, except any that an order of spins or orbitals brings, so the crystal may be unstable against one.", "The values with spin–orbit coupling rest on a further run, with no atom moved and the spins started along c. All the others leave it out. In our tests on six compounds, our DFT code and VASP differed by 0.01 eV per atom on average in the coupling's effect on the formation energy.", "The hull is built from a list of measured and predicted phases of these elements, in the same method. Most of those were relaxed by a learned potential and then loosely by DFT, which in a few left the potential's cell as it was.", "The energies of the metals with a U, and of O₂, F₂ and Cl₂, each have a shift that is fitted to measured formation enthalpies.", "A label such as Na1 counts that element's sites, in the structure's order.", "The formation energy is relative to bcc Na, hcp Tl, V's fitted energy and Cl₂'s fitted energy.", "Our list of phases has no other structure of this formula, so none was compared.", "In our tests on five chlorides and bromides, the gap in r²SCAN with a U was up to 1.5 eV too narrow.", "r²SCAN+U+rVV10 can choose the wrong magnetic order, or give one to a crystal that really has none.", "With a U, an order of the d orbitals can distort a crystal far more than it really does."], "caution": "Some of these results are doubtful; see the notes after them.", "values": {"formation_energy_eV_per_atom": -1.636, "energy_above_hull_meV_per_atom": 50, "band_gap_eV": 1.36, "gap_is_direct": false, "least_direct_gap_eV": 1.46, "density_g_per_cm3": 3.36, "volume_Å3_per_atom": 25.42, "magnetic_order": "ferromagnetic", "kind_of_order_is_decided_in_this_method": false, "net_moment_μB_per_formula_unit": 2.0, "formation_energy_with_spin_orbit_eV_per_atom": -1.618, "band_gap_with_spin_orbit_eV": 1.35, "dimensions_of_bonding": 3, "is_polar": true, "nearest_neighbours_Å": {"V–Cl": 2.4, "Na–Cl": 2.7, "Tl–Cl": 3.0}, "neighbours": {"Na1": "6 Cl at 2.70 to 2.82 Å [NaCl₆ octahedron, angles 73 to 100°]", "Na2": "6 Cl at 2.74 to 2.86 Å [NaCl₆ octahedron, angles 70 to 102°]", "Tl": "6 Cl at 3.00 to 3.34 Å", "V": "6 Cl (2 at 2.40 and 4 at 2.41 Å) [VCl₆ octahedron, angles 86 to 96°]", "Cl1, Cl2, Cl3, Cl4, Cl5 and Cl6": "1 V at 2.40 to 2.41 Å, 2 Na at 2.70 to 2.86 Å and 1 Tl at 3.00 to 3.34 Å"}, "shortest_distances_of_other_pairs_Å": {"Na–Tl": 3.6, "Na–V": 3.61}, "lowest_mixture_of_other_formulas": [{"formula": "Tl3V2Cl9", "space_group": "P6_3/mmc", "share_of_atoms": 0.467, "formation_energy_eV_per_atom": -1.391, "structure_is_by_analogy": true}, {"formula": "NaCl", "space_group": "Fm-3m", "share_of_atoms": 0.4, "formation_energy_eV_per_atom": -2.091, "structure_is_from": "the Materials Project"}, {"formula": "VCl3", "space_group": "P-1", "share_of_atoms": 0.133, "formation_energy_eV_per_atom": -1.498, "structure_is_from": "the Materials Project"}], "energy_above_that_mixture_meV_per_atom": 50}, "structure": {"cell": {"a": 6.821, "b": 6.842, "c": 7.388, "alpha": 62.7, "beta": 62.82, "gamma": 60.38}, "sites": [["Na", "1a", 0, 0, 0], ["Na", "1a", 0.4747, 0.4745, 0.5735], ["Tl", "1a", 0.1902, 0.1883, 0.4254], ["V", "1a", 0.6669, 0.6667, 0.9979], ["Cl", "1a", 0.0364, 0.7271, 0.7867], ["Cl", "1a", 0.2885, 0.6362, 0.2328], ["Cl", "1a", 0.4523, 0.0301, 0.7831], ["Cl", "1a", 0.6389, 0.8377, 0.2326], ["Cl", "1a", 0.7375, 0.4486, 0.7806], ["Cl", "1a", 0.8327, 0.2883, 0.2349]], "relaxed_in": "r²SCAN+U+rVV10 (U = 1 eV on V)", "before_relaxation": {"source": "a calculated one from the Alexandria database", "space_group": "R3", "cell": {"a": 7.002, "c": 19.14}, "sites": [["Na", "3a", 0, 0, 0], ["Na", "3a", 0, 0, 0.4793], ["Tl", "3a", 0, 0, 0.1942], ["V", "3a", 0, 0, 0.674], ["Cl", "9b", 0.033, 0.7453, 0.5968], ["Cl", "9b", 0.0477, 0.3794, 0.4099]]}}, "notes_on_the_results": {"notes": ["The lowest orders that were compared lie within 1 meV per magnetic atom of each other, so in this method the crystal would order only below about 10 K, if at all, unless other pairs of spins couple more strongly.", "The crystal's structure is within 0.1 Å of space group R3.", "The crystal's relaxation began in space group R3 with 10 atoms in the primitive cell, and didn't keep that symmetry.", "Through its 6 Cl, Na1 shares a face with 1 Tl, edges with 3 V, and corners with 6 Na (Na–Cl–Na 117 to 149°) and 3 Tl. Through its 6 Cl, Na2 shares a face with 1 V, edges with 3 Tl, and corners with 6 Na (Na–Cl–Na 117 to 149°) and 3 V. Through its 6 Cl, Tl shares a face with 1 Na, edges with 3 Na, and corners with 3 Na and 6 V. Through its 6 Cl, V shares a face with 1 Na, edges with 3 Na, and corners with 3 Na and 6 Tl.", "The magnetic order is undecided, since the lowest states are too close to rank with confidence.", "The gap depends on the order: in r²SCAN+U+rVV10 and on the same k-points, another state, with opposed spins and no net moment, has a gap that is 0.16 eV wider.", "Occupations of the d shells' natural orbitals, out of 1 for each spin, with U = 1 eV on V: V, majority 0.99 × 2, 0.29, 0.28, 0.13 and minority 0.23 × 2, 0.09, 0.06 × 2.", "The electrons with a U may settle in several states, and this is the lowest that a search found in this cell. The orbitals with a U have less symmetry than the starting structure, and the atoms were free to follow.", "The band gap is indirect, from the zone-boundary point k = (0.5, 0.5, 0) to the zone-boundary point k = (0, 0.5, 0). Both edges of the gap belong to the majority spin. The least direct gap within one spin lies at a point near k = (0.27, 0.46, −0.18). Here k is in the reciprocal axes of the conventional cell."]}, "run_times": {"relaxation_and_ground_state": ["The learned potential PET-OMat, first guess at the structure, which DFT may not use (10 atoms): 6 s on 4 vCPUs (AMD EPYC).", "Our DFT code, r²SCAN+U+rVV10 single point (10 atoms, 50 k-points, spin-polarised): 1.7 min on 4 vCPUs (Intel Xeon).", "Our DFT code, r²SCAN+U+rVV10 search for the lowest filling of the orbitals, 3 runs (10 atoms, spin-polarised, light settings): from 54 s (12 k-points) to 3.5 min (16 k-points) on 4 vCPUs (Intel Xeon), summing to 6.3 min.", "Our DFT code, r²SCAN+U+rVV10 single point, 13 runs (10 atoms): from 16 s (3×3×3 k-mesh, light settings) to 63 s (50 k-points, spin-polarised) on 4 vCPUs (Intel Xeon), summing to 7.2 min.", "Our DFT code, r²SCAN+U+rVV10 single point, 9 runs (spin-polarised): from 13 s to 29 s (both of those: 20 atoms, 18 k-points, light settings) on 16 vCPUs (Intel Xeon), summing to 3.0 min.", "Our DFT code, r²SCAN+U+rVV10 relaxation, 6 runs (spin-polarised): from 22 s (10 atoms, 48 k-points, 2 steps) to 1.8 min (20 atoms, 90 k-points, 2 steps) on 16 vCPUs (Intel Xeon), summing to 6.6 min.", "Our DFT code, r²SCAN+U+rVV10 single point with band energies, 4 runs (10 atoms, spin-polarised): from 16 s (3×3×3 k-mesh, bands at 19 k-points) to 52 s (180 k-points, bands at 15 k-points) on 16 vCPUs (Intel Xeon), summing to 2.4 min.", "Our DFT code, r²SCAN+U+rVV10+SOC single point with band energies (10 atoms, 3×3×3 k-mesh, bands at 19 k-points): 30 s on 16 vCPUs (Intel Xeon).", "Together these used 4.4 vCPU-hours."]}}